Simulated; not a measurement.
{"formula": "Rb2LaPuO6", "space_group": "Fm-3m", "property": "altermagnetism and spin splitting", "method": {"name": "r²SCAN+U (U = 1 eV on Pu)", "program": "dft", "known_error": "Its classing of a given order agreed with a second analysis for all 137 antiferromagnets in our tests, so it is as sure as the calculated order and structure."}, "notes": ["In the calculated order, spins are opposed in half of the Pu–Pu pairs at 6.23 Å and in all at 8.81 Å. The real crystal's pattern can be another.", "The values leave out spin–orbit coupling.", "The remaining notes are on the crystal's structure and ground state.", "The moments on plutonium are the spins alone, without the orbital moment, which opposes the spin and is usually as large or larger. The real moments on plutonium, and their order, may be quite different, or they may vanish.", "With spin–orbit coupling a gap in r²SCAN+U is usually too narrow, so it needn't be nearer the real one than the gap without.", "r²SCAN+U can choose the wrong magnetic order, or give one to a crystal that really has none."], "structure": {"cell": {"a": 8.81}, "sites": [["Rb", "8c", 0.25, 0.25, 0.25], ["La", "4a", 0, 0, 0], ["Pu", "4b", 0.5, 0.5, 0.5], ["O", "24e", 0.272, 0, 0]], "relaxed_in": "r²SCAN+U (U = 1 eV on Pu)", "starting_structure": "a calculated one from the Alexandria database"}, "values": {"is_altermagnet": false, "largest_spin_moment_within_a_sphere_μB": 1.28}, "ground_state": {"method": "r²SCAN+U", "program": "dft", "energy_above_hull_meV_per_atom": 2, "magnetic_order": "antiferromagnetic"}, "notes_on_the_results": {"notes": ["It isn't an altermagnet, since a translation takes one spin's atoms to the other's, which makes the two spins' bands the same at every k-point. None of the orders that were searched is one."]}}